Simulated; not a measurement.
{"formula": "In2GeTe6", "space_group": "C2/c", "property": "electric field gradients and quadrupole couplings", "method": {"name": "r²SCAN+rVV10", "program": "dft", "known_error": "In our tests on 74 crystals, 83 quadrupole couplings of various elements lay typically 10% from the measured ones, and within 25% four times in five, though small ones can be far off."}, "notes": ["The gradients are for atoms at rest. Vzz is the tensor's principal value of largest size. A coupling is the size of eQVzz/h, for the isotope's tabulated quadrupole moment Q (Stone, IAEA, INDC(NDS)-0833, 2021). A site's number counts its element's sites in the structure's order.", "Spin–orbit coupling is left out, which can move the gradients at and beside In and Te. In our tests it moved some heavy elements' by next to nothing, and Bi's in Bi₂Se₃ by over half.", "The remaining notes are on the crystal's structure and ground state.", "Without spin–orbit coupling, a narrow gap in r²SCAN+rVV10 of a compound of Sb, Te, Hg or Tl can be too wide as well as too narrow."], "caution": "Some of these results are doubtful; see the notes after them.", "values": {"sites": {"In": {"Vzz_1e21_V_per_m2": 11.5, "asymmetry": 0.66, "Vzz_axis": "at 88° to its shortest bond (to Te)", "isotope": "115In", "quadrupole_coupling_size_MHz": 214, "highest_NQR_line_MHz": 34.4}, "Ge": {"Vzz_1e21_V_per_m2": -3.71, "asymmetry": 0.29, "isotope": "73Ge", "quadrupole_coupling_size_MHz": 17.6, "highest_NQR_line_MHz": 2.91}, "Te1": {"Vzz_1e21_V_per_m2": 62.9, "asymmetry": 0.85}, "Te2": {"Vzz_1e21_V_per_m2": -53.3, "asymmetry": 0.69}, "Te3": {"Vzz_1e21_V_per_m2": 34.9, "asymmetry": 0.92}}}, "structure": {"cell": {"a": 14.448, "b": 13.701, "c": 7.856, "beta": 119.39}, "sites": [["In", "8f", 0.2032, 0.1089, 0.453], ["Ge", "4e", 0, 0.3569, 0.25], ["Te", "8f", 0.082, 0.058, 0.6351], ["Te", "8f", 0.12, 0.4497, 0.5709], ["Te", "8f", 0.1386, 0.2649, 0.1845]], "relaxed_in": "r²SCAN+rVV10", "starting_structure": "a calculated one from the Alexandria database"}, "ground_state": {"method": "r²SCAN+rVV10", "program": "dft", "energy_above_hull_meV_per_atom": 119, "magnetic_order": "none"}, "notes_on_the_results": {"notes": ["By Löwdin's projections, In's p orbital along the axis of Vzz holds 0.55 electrons, and the two across it 0.60 each on average. These counts move charge from anions to cations, so they compare only between sites with like neighbours, and to about 0.03 electron. In our tests an imbalance of under 0.2 electron followed the gradient poorly.", "Where the asymmetry is near 1, Vzz's sign and axis say little."]}, "run_times": {"this_property": ["r²SCAN+rVV10 single point with electric field gradients (18 atoms, 75 k-points): 25 s on 16 vCPUs (AMD EPYC).", "r²SCAN+rVV10 single point (18 atoms, 75 k-points): 36 s on 16 vCPUs (AMD EPYC).", "Together these used 16 vCPU-minutes."]}}